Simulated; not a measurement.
{"formula": "Sn3TeSe8", "space_group": "R-3m", "property": "point defect", "of": {"defect": "Sn on Te's site"}, "method": {"name": "HSE06 supercell at one k-point, with the atoms held where r²SCAN+rVV10 left them after a search in PBEsol, and corrected for its size", "program": "VASP 6.6.1, with our DFT code for the band gap and the permittivities, and pydefect 0.10.1 for the correction", "known_error": "This sort of defect wasn't checked systematically, but donors' levels deeper than 0.1 eV were 0.3 eV from measured ones on average, and anion vacancies' 0.5 eV; those tests had no host whose gap r²SCAN closes."}, "notes": ["Only the nearest neighbours are listed, so longer bonds may be left out."], "caution": "Some of these results are doubtful; see the notes after them.", "structure": {"cell": {"a": 7.705, "c": 18.905}, "sites": [["Sn", "9d", 0.5, 0, 0.5], ["Te", "3b", 0, 0, 0.5], ["Se", "6c", 0, 0, 0.2492], ["Se", "18h", 0.1618, 0.8382, 0.0815]], "relaxed_in": "r²SCAN+rVV10", "starting_structure": "a calculated one from the Alexandria database"}, "values": {"host_band_gap_eV": 0.3, "stable_charges": [0], "further_charges_may_be_stable": true, "transition_levels": []}, "ground_state": {"method": "r²SCAN+rVV10", "program": "our DFT code", "energy_above_hull_meV_per_atom": 14, "magnetic_order": "none"}, "notes_on_the_results": {"notes": ["Charges from 0 to −2 were calculated, in a supercell of 48 atoms whose images lie 10.9 Å apart. There, at one mean-value k-point, away from Γ, VASP relaxed seven defect structures with PBEsol, and then, with r²SCAN+rVV10, the best at each charge that the defect held. A relaxation stops, often at its first step in the second functional, once it is predicted to gain under 4 meV more in the first or 8 meV in the second, and that gain is counted. One that runs out of steps may have up to 50 meV left. The size correction (after Kumagai and Oba) uses a static permittivity of 7 to 35 by axis, from our DFT code's perturbation theory with r²SCAN. That functional gives this crystal next to no gap, so the permittivity is a rough one, from a coarse k-mesh that avoids the points of high symmetry.", "VASP then ran HSE06 on one of the defect's structures and on the perfect cell, with the atoms held. Those are the states that were stable in r²SCAN or might become so, and the hybrid hasn't tested any other charge. The valence-band top is the perfect cell's highest level, moved by r²SCAN's step from its k-point to the true top, and the gap of 0.3 eV is HSE06's by our DFT code. Spin–orbit coupling is left out, and may narrow that gap by up to a few tenths of an eV.", "The defect is neutral at every Fermi level, with no level found in the gap. No positive state was found to be stable in the gap. No negative state was found to be stable in the gap.", "Counting from the valence-band top, the study from r²SCAN+rVV10's energies, in the same gap, has no level in the gap.", "At a charge of 0, it has 6 Se at 2.71 Å, where Te had 6 Se at 2.80 Å.", "No run was made at a positive charge, since the search stops where PBEsol shows no level of the defect's own for more holes, so such a state isn't ruled out.", "In r²SCAN+rVV10 the crystal's bands meet or nearly do, so its step to the valence-band top is rough.", "The remaining notes are on the crystal's structure and ground state.", "The crystal's relaxation began in space group C2/m with 12 atoms in the primitive cell, and ended within 0.03 Å of the higher symmetry of space group R-3m.", "The ground state's bands, in r²SCAN+rVV10, touch or overlap only slightly, and that functional can close a real gap."]}, "run_times": {"this_property": ["Our DFT code, r²SCAN single point, 2 runs (12 atoms): 13 s (3×3×3 k-mesh) and 33 s (5×5×5 k-mesh) on 4 vCPUs (Intel Xeon).", "Our DFT code, r²SCAN single point (12 atoms, 300 k-points): 24 s on 16 vCPUs (Intel Xeon).", "Our DFT code, r²SCAN single point with band energies, 3 runs (12 atoms, 5×5×5 k-mesh): from 11 s (bands at 30 k-points) to 26 s (bands at 240 k-points) on 16 vCPUs (Intel Xeon), summing to 50 s.", "Our DFT code, r²SCAN single point with band energies (12 atoms, 4×4×4 k-mesh, bands at 4 k-points): 20 s on 4 vCPUs (Intel Xeon).", "Our DFT code, HSE06 single point with band energies (12 atoms, 48 k-points, bands at 2 k-points): 3.5 min on 16 vCPUs (Intel Xeon).", "Our DFT code, r²SCAN DFPT permittivity and Born charges with their ground state (12 atoms, 3×3×3 k-mesh): 4.4 min on 16 vCPUs (Intel Xeon).", "Our DFT code, r²SCAN DFPT Γ-point phonons with their ground state (12 atoms, 3×3×3 k-mesh): 14 min on 16 vCPUs (Intel Xeon).", "pydefect, finite-size charge corrections, 4 runs: 2 to 3 s each on 4 vCPUs (Intel Xeon), summing to 9 s.", "Its runs, timed or not, include those on the perfect crystal, and the semilocal search for the defect's structures."]}}